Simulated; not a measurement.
{"formula": "Tb3SbO7", "space_group": "Cmcm", "property": "electric field gradients and quadrupole couplings", "method": {"name": "r²SCAN", "program": "our DFT code", "known_error": "In our tests on 74 crystals, 83 quadrupole couplings of various elements lay typically 10% from the measured ones, and within 25% four times in five, though small ones can be far off."}, "notes": ["The gradients are for atoms at rest. Vzz is the tensor's principal value of largest size. A coupling is the size of eQVzz/h, for the isotope's tabulated quadrupole moment Q (Stone, IAEA, INDC(NDS)-0833, 2021). A site's number counts its element's sites in the structure's order.", "Spin–orbit coupling is left out, which can move the gradients at and beside Sb. In our tests it moved some heavy elements' by next to nothing, and Bi's in Bi₂Se₃ by over half.", "Any hyperfine field from the 4f moments of Tb is left out.", "The remaining notes are on the crystal's structure and ground state.", "Tb is calculated as trivalent, with its 4f electrons held in the core, so their moment and levels are left out. Its PAW file is pslibrary's, regenerated with an added f projector that was set by agreement with VASP.", "Tb's filled 4f level can really lie above the anions' bands, and narrow the gap greatly.", "The gap in r²SCAN is usually too narrow, unless a real 4f level lies inside it.", "The ground state's values with spin–orbit coupling are our DFT code's without it, plus the changes that VASP finds in r²SCAN, since our DFT code can't add it with our PAW files that hold 4f electrons in the core."], "caution": "Some of these results are doubtful; see the notes after them.", "structure": {"cell": {"a": 7.447, "b": 10.536, "c": 7.49}, "sites": [["Tb", "4a", 0, 0, 0], ["Tb", "8g", 0.2338, 0.2663, 0.25], ["Sb", "4b", 0, 0.5, 0], ["O", "4c", 0, 0.1365, 0.25], ["O", "4c", 0, 0.4324, 0.25], ["O", "4c", 0, 0.8701, 0.25], ["O", "16h", 0.1955, 0.3759, 0.5299]], "relaxed_in": "r²SCAN", "starting_structure": "a calculated one from the Materials Project"}, "values": {"sites": {"Tb1": {"Vzz_1e21_V_per_m2": null}, "Tb2": {"Vzz_1e21_V_per_m2": null}, "Sb": {"Vzz_1e21_V_per_m2": 13.8, "asymmetry": 0.32, "Vzz_axis": "along c", "isotope": "121Sb", "quadrupole_coupling_size_MHz": 181, "highest_NQR_line_MHz": 53.3}, "O1": {"Vzz_1e21_V_per_m2": -2.81, "asymmetry": 0.79, "isotope": "17O", "quadrupole_coupling_size_MHz": 1.74, "highest_NQR_line_MHz": 0.476}, "O2": {"Vzz_1e21_V_per_m2": -7.04, "asymmetry": 0.95, "isotope": "17O", "quadrupole_coupling_size_MHz": 4.36, "highest_NQR_line_MHz": 1.16}, "O3": {"Vzz_1e21_V_per_m2": -0.8, "asymmetry": 1.0, "isotope": "17O", "quadrupole_coupling_size_MHz": 0.496, "highest_NQR_line_MHz": 0.131}, "O4": {"Vzz_1e21_V_per_m2": 7.82, "asymmetry": 0.17, "isotope": "17O", "quadrupole_coupling_size_MHz": 4.84, "highest_NQR_line_MHz": 1.44}}}, "ground_state": {"method": "r²SCAN", "program": "our DFT code", "energy_above_hull_meV_per_atom": 0, "magnetic_order_without_4f_moments": "none"}, "notes_on_the_results": {"notes": ["In 10²¹ V/m², Vzz comes out as −22.9 (asymmetry 0.93) at Tb1 and −16.7 (asymmetry 0.74) at Tb2. That isn't given as a value, since the 4f electrons are frozen as a round shell, which leaves out their own gradient.", "By Löwdin's projections, Sb's p orbital along the axis of Vzz holds 0.58 electrons, and the two across it 0.60 each on average. These counts move charge from anions to cations, so they compare only between sites with like neighbours, and to about 0.03 electron. In our tests an imbalance of under 0.2 electron followed the gradient poorly.", "Where the asymmetry is near 1, Vzz's sign and axis say little.", "The remaining notes are on the crystal's structure and ground state.", "Learned potentials relaxed some other structures of this formula and put them higher, and DFT didn't calculate them, so one may still be lower."]}, "run_times": {"this_property": ["Our DFT code, r²SCAN single point with electric field gradients (22 atoms, 128 k-points): 21 s on 4 vCPUs (AMD EPYC).", "Our DFT code, r²SCAN single point (22 atoms, 128 k-points): 33 s on 4 vCPUs (AMD EPYC).", "Together these used 3.6 vCPU-minutes."]}}